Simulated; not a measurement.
{"formula": "YSc5In2", "space_group": "Pbam", "property": "relaxed structure and formation energy", "method": {"name": "r²SCAN", "program": "dft", "known_error": "On alloys and other crystals with few anions or none in our tests, it missed measured formation enthalpies by 0.05 eV per atom and volumes by 1.5% on average. Its competing phases and elements may have used any of our builds. Put on one zero, their energies agreed within 0.13 meV per atom in nine of ten, but about one magnetic run in fifty ended in another state."}, "notes": ["A learned potential took the relaxation's first steps, and DFT finished it. No distortion of lower symmetry was looked for, except any that an order of spins or orbitals brings, so the crystal may be unstable against one.", "The hull is built from a list of measured and predicted phases of these elements, in the same method. Most of those were relaxed by a learned potential and then loosely by DFT, which in a few left the potential's cell as it was.", "In our tests the cohesive energies of 22 transition metals missed by 0.4 eV per atom on average, and a compound carries its elements' errors in proportion.", "The states at the Fermi level are averaged over about 0.1 eV.", "A label such as Sc1 counts that element's sites, in the structure's order.", "The formation energy is relative to hcp Y (ferromagnetic in r²SCAN, unlike the real metal; the moments lower that metal by about 40 meV per Y atom), hcp Sc (ferromagnetic in r²SCAN, unlike the real metal; the moments lower that metal by about 40 meV per Sc atom) and tetragonal In.", "Our list of phases has no other structure of this formula, so none was compared.", "r²SCAN can give a metal moments that are too large, or that the real one lacks, and can choose the wrong order."], "values": {"formation_energy_eV_per_atom": -0.347, "energy_above_hull_meV_per_atom": 33, "cohesive_energy_eV_per_atom": 3.98, "band_gap_eV": 0.0, "states_at_fermi_level_per_eV_per_atom": 0.68, "unenhanced_sommerfeld_coefficient_mJ_per_K2_per_mol_of_atoms": 1.61, "density_g_per_cm3": 4.67, "volume_Å3_per_atom": 24.17, "magnetic_order": "ferromagnetic", "kind_of_order_is_decided_in_this_method": true, "net_moment_μB_per_formula_unit": 3.75, "dimensions_of_bonding": 3, "is_polar": false, "nearest_neighbours_Å": {"Sc–In": 3.18, "Sc–Sc": 3.18, "Y–Sc": 3.25}, "neighbours": {"Y": "8 Sc (2 at 3.25, 4 at 3.29 and 2 at 3.31 Å) and 4 In at 3.26 Å [cuboctahedron]", "Sc1": "6 Sc (2 at 3.19 and 4 at 3.25 Å), 2 Y at 3.25 Å and 4 In at 3.25 Å [cuboctahedron]", "Sc2": "7 Sc at 3.18 to 3.26 Å, 4 In (2 at 3.19 and 2 at 3.27 Å) and 1 Y at 3.31 Å [cuboctahedron]", "Sc3": "4 In at 3.18 to 3.32 Å, 6 Sc (2 at 3.18, 2 at 3.25 and 2 at 3.26 Å) and 2 Y at 3.29 Å [cuboctahedron]", "In": "10 Sc at 3.18 to 3.32 Å and 2 Y at 3.26 Å [cuboctahedron]"}, "lowest_mixture_of_other_formulas": [{"formula": "Sc3In", "space_group": "P6_3/mmc", "share_of_atoms": 0.833, "formation_energy_eV_per_atom": -0.382, "structure_is_from": "the Materials Project"}, {"formula": "Y2In", "space_group": "P6_3/mmc", "share_of_atoms": 0.125, "formation_energy_eV_per_atom": -0.495, "structure_is_from": "the Materials Project"}, {"formula": "Y", "share_of_atoms": 0.042}], "energy_above_that_mixture_meV_per_atom": 33}, "structure": {"cell": {"a": 6.493, "b": 13.001, "c": 4.581}, "sites": [["Y", "2a", 0, 0, 0], ["Sc", "2c", 0, 0.5, 0], ["Sc", "4g", 0.0026, 0.2543, 0], ["Sc", "4h", 0.2441, 0.6287, 0.5], ["In", "4h", 0.2479, 0.3731, 0.5]], "relaxed_in": "r²SCAN", "before_relaxation": {"source": "a calculated one from the Alexandria database", "space_group": "Pbam", "cell": {"a": 6.482, "b": 12.981, "c": 4.578}, "sites": [["Y", "2a", 0, 0, 0], ["Sc", "2c", 0, 0.5, 0], ["Sc", "4g", 0.0027, 0.2542, 0], ["Sc", "4h", 0.2455, 0.6284, 0.5], ["In", "4h", 0.2474, 0.3728, 0.5]]}}, "notes_on_the_results": {"notes": ["The relaxed crystal is itself among the listed phases, one from Alexandria."]}, "run_times": {"relaxation_and_ground_state": ["The learned potential PET-MAD, first guess at the structure, which DFT may not use (16 atoms): 16 s on 4 vCPUs (Intel Xeon).", "r²SCAN single point, 2 runs (16 atoms): 21 s (24 k-points, spin-polarised) and 26 s (150 k-points, light settings) on 4 vCPUs (AMD EPYC).", "r²SCAN single point, 34 runs (spin-polarised): from 13 s (16 atoms, 150 k-points, light settings) to 96 s (32 atoms, 72 k-points, light settings) on 16 vCPUs (AMD EPYC), summing to 26 min.", "r²SCAN relaxation, 2 runs (spin-polarised): 29 s (16 atoms, 96 k-points, 4 steps) and 66 s (32 atoms, 48 k-points, 6 steps) on 16 vCPUs (AMD EPYC).", "r²SCAN single point, 7 runs (16 atoms, 150 k-points, spin-polarised, light settings): 55 s to 4.8 min each on 16 vCPUs (AMD EPYC), summing to 15 min.", "r²SCAN single point with band energies (16 atoms, 240 k-points, bands at 130 k-points, spin-polarised): 47 s on 16 vCPUs (AMD EPYC).", "Together these used 12 vCPU-hours."]}}